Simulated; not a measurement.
{"formula": "Zn2Sn2As3P", "space_group": "C2", "property": "spin–orbit splittings at the band edges", "method": {"name": "r²SCAN with spin–orbit coupling", "program": "dft", "known_error": "In our tests on 11 semiconductors with no atom heavier than tellurium, r²SCAN's split-off energies were typically 5% under the measured ones (in Carrier and Wei, arXiv:cond-mat/0403409), while its gaps are usually too narrow, and its spin splittings have had only one test against measurement (Sakano et al., arXiv:1205.3005)."}, "notes": ["The bands, and so the gap, were made self-consistent with spin–orbit coupling, with no atom moved."], "caution": "Some of these results are doubtful; see the notes after them.", "structure": {"cell": {"a": 12.963, "b": 5.793, "c": 5.776, "beta": 116.41}, "sites": [["Zn", "4c", 0.1207, 0, 0.8608], ["Sn", "4c", 0.1243, 0.4877, 0.3778], ["As", "2a", 0, 0.7659, 0], ["As", "4c", 0.25, 0.7416, 0.7769], ["P", "2b", 0, 0.2249, 0.5]], "relaxed_in": "r²SCAN+rVV10", "starting_structure": "a calculated one from the Open Quantum Materials Database"}, "values": {"r²SCAN_gap_without_the_coupling_eV": 0.59, "r²SCAN_gap_with_the_coupling_eV": 0.52, "valence_top_at": "Γ", "conduction_bottom_at": "Γ", "valence_split_off_energy_eV": 0.25, "valence_spin_splitting_meV": 9, "valence_spin_splitting_coefficient_α_eV_Å": 0.78, "conduction_spin_splitting_meV": 2, "conduction_spin_splitting_coefficient_α_eV_Å": 0.4}, "ground_state": {"method": "r²SCAN+rVV10", "program": "dft", "energy_above_hull_meV_per_atom": 2, "magnetic_order": "none"}, "notes_on_the_results": {"notes": ["r²SCAN's gap with the coupling, 0.52 eV, is well under HSE06's with spin–orbit coupling, 0.88, which can make the spin splittings many times too large.", "Without the coupling, the valence edge at Γ has three levels within 72 meV. With it, the second pair of levels there lies 45 meV lower than the first, and the third 281 meV lower. That fits one threefold level which the crystal field has split, with a split-off energy of 254 meV, though the levels' orbitals weren't examined.", "Without the coupling, the conduction edge isn't a threefold level that lies clear of the other bands, so it gets no split-off energy.", "Spins at the valence edge: the band's two branches lie 8.5 meV apart. The edge lies 0.009 Å⁻¹ from Γ, where time reversal makes them meet, and 2.0 meV higher than the band there. Near Γ they part by 2αk, with a linear coefficient α of 0.78 eV Å along [2 0 −3], 0.16 roughly along [1 0 3], and next to nothing at right angles to both. The spins keep mostly to one axis, along [1 0 3]. Their component along it makes up 99% of their squared length, with each direction of k weighted by its splitting squared. But the spin–orbit field that splits the branches keeps less to one axis than the spins do, since they follow it more fully along some axes than along others. The field's share, which is the largest α² over the sum of α² along α's three principal axes, is 95%, and counts as the overall share.", "Spins at the conduction edge: the band's two branches lie 2.1 meV apart. Near Γ they part by 2αk, with a linear coefficient α of 0.40 eV Å along [2 0 −1], 0.31 roughly along [1 0 3], and 0.09 at right angles to both. The spins circle round the point at right angles to k, in Rashba's pattern. Their component along any one axis makes up at most 61% of their squared length, with each direction of k weighted by its splitting squared.", "The remaining notes are on the crystal's structure and ground state.", "At its size, the gap in r²SCAN+rVV10 is typically 20 to 40% too narrow, by our tests, and can be under half the real one."]}, "run_times": {"this_property": ["r²SCAN single point, 2 runs (8 atoms): 8 s (48 k-points) and 20 s (200 k-points) on 4 vCPUs (AMD EPYC).", "r²SCAN single point with band energies (8 atoms, 135 k-points, bands at 172 k-points): 20 s on 16 vCPUs (AMD EPYC).", "r²SCAN single point with band energies (8 atoms, 135 k-points, bands at 5 k-points): 14 s on 4 vCPUs (AMD EPYC).", "r²SCAN+SOC single point with band energies (8 atoms, 75 k-points, with a search for the band edges): 97 s on 16 vCPUs (AMD EPYC).", "Together these used 34 vCPU-minutes."]}}